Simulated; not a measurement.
{"material": "amorphous Si₇₂H₂₃N₅ at 2.195 g/cm³", "nominal_atomic_percent": {"H": 23.0, "N": 5.0, "Si": 72.0}, "how_its_cells_were_made": "Learned potentials (NEPs) cooled 6 melts of about 121 atoms (starting temperature 2000 to 2300 K) at 4.3 to 73 K/ps, at the stated density. Of several coolings of each, the amorphous one of lowest energy was annealed by the learned potential PET-MAD. The amorphous ones were 6 from NEP89. VASP, in r²SCAN+rVV10 without spin, then relaxed each glass's atoms at 0 K. Springs hindered gas molecules from forming while it was hot. The density is an input. So fast a quench leaves far more dangling bonds than a real film has, and the composition may really crystallise or unmix.", "cell": "Number 3 of 6. One cell's values scatter about the glass's.", "atoms_in_the_cell": {"H": 28, "N": 6, "Si": 88}, "structure": {"method": "A learned potential's quench, last relaxed in r²SCAN+rVV10 by our DFT code.", "cubic_cell_side_angstrom": 12.503, "positions_angstrom": {"H": [[2.62, 9.16, 1.53], [5.84, 9.95, 2.86], [10.59, 8.89, 4.52], [8.58, 7.76, 7.99], [4.72, 9.49, 5.58], [0.8, 0.07, 5.24], [6.22, 7.47, 8.51], [9.04, 5.57, 8.54], [11.76, 11.22, 3.27], [8.62, 8.63, 5.38], [11.41, 9.08, 2.3], [2.58, 7.63, 3.94], [1.95, 7.93, 7.86], [8.38, 6.92, 4.06], [2.3, 6.99, 9.81], [8.87, 8.32, 0.2], [6.02, 9.54, 12.34], [2.79, 6.71, 6.0], [4.43, 5.79, 11.03], [9.6, 7.11, 2.14], [3.05, 9.1, 5.07], [10.66, 8.88, 8.09], [4.25, 8.07, 10.97], [7.28, 6.99, 0.83], [6.97, 5.99, 10.49], [5.98, 7.8, 5.79], [2.14, 8.06, 12.32], [3.86, 7.9, 1.79]], "N": [[7.67, 2.72, 1.12], [0.6, 9.33, 4.39], [8.99, 9.17, 10.18], [9.89, 1.42, 2.32], [0.0, 0.71, 1.76], [4.07, 10.67, 10.94]], "Si": [[6.04, 5.05, 7.43], [7.34, 1.04, 0.82], [6.95, 11.9, 10.45], [8.6, 11.86, 4.36], [12.09, 3.16, 7.89], [7.31, 5.91, 3.83], [0.47, 3.58, 0.49], [9.67, 8.13, 8.93], [2.2, 9.12, 8.73], [3.37, 4.96, 3.13], [4.44, 3.14, 0.02], [0.28, 6.78, 2.17], [8.04, 3.03, 9.75], [5.82, 6.34, 5.55], [1.44, 5.15, 11.59], [3.32, 3.73, 6.49], [5.52, 10.88, 11.9], [10.69, 3.39, 9.99], [8.88, 0.83, 7.69], [8.69, 0.19, 11.64], [0.12, 11.63, 8.35], [2.09, 10.24, 5.01], [4.28, 2.8, 10.1], [1.08, 3.13, 6.05], [11.48, 1.34, 3.06], [5.83, 9.9, 6.46], [1.87, 1.1, 5.51], [6.61, 3.96, 0.5], [3.97, 4.54, 8.55], [6.21, 1.54, 9.79], [1.47, 1.64, 1.5], [3.66, 5.3, 12.22], [10.63, 6.1, 2.5], [3.63, 5.68, 5.31], [10.91, 5.25, 4.69], [2.8, 1.42, 3.41], [1.84, 10.42, 1.5], [11.15, 11.02, 6.67], [8.14, 3.76, 3.94], [5.99, 8.95, 8.57], [4.24, 6.47, 1.61], [10.46, 2.06, 6.53], [7.66, 4.84, 11.14], [1.13, 11.18, 11.87], [6.41, 0.22, 4.46], [5.51, 12.18, 6.53], [1.12, 7.56, 4.13], [12.39, 3.48, 4.04], [1.18, 4.65, 2.5], [7.86, 10.16, 9.27], [2.98, 11.57, 3.23], [2.88, 1.15, 9.22], [0.55, 1.34, 9.1], [8.24, 4.48, 7.91], [3.39, 1.05, 0.19], [7.97, 9.96, 5.54], [8.95, 11.0, 7.38], [8.92, 12.43, 2.14], [2.04, 10.89, 7.24], [11.84, 1.69, 11.06], [11.66, 9.01, 5.55], [6.49, 6.03, 1.66], [11.77, 8.25, 11.18], [6.19, 2.52, 4.13], [5.27, 11.32, 3.0], [10.73, 4.36, 0.92], [5.28, 12.5, 1.03], [12.29, 6.71, 5.95], [9.99, 11.23, 0.38], [10.74, 0.24, 5.06], [11.05, 6.54, 9.82], [4.13, 9.2, 10.0], [3.01, 12.07, 10.92], [9.7, 9.15, 11.78], [11.93, 0.02, 0.23], [9.96, 5.12, 11.35], [3.35, 0.26, 7.09], [5.57, 3.03, 6.3], [6.61, 1.36, 7.57], [1.99, 5.59, 9.36], [0.9, 7.25, 12.48], [12.46, 10.0, 2.81], [9.7, 1.24, 9.89], [9.16, 2.96, 1.99], [12.48, 5.58, 8.11], [9.34, 3.95, 5.87], [0.4, 9.92, 10.04], [4.44, 2.93, 2.69]]}}, "density": {"method": "It's an input.", "g_per_cm3": 2.2}, "pressure": {"method": "The static pressure at that density, in r²SCAN+rVV10 by our DFT code.", "known_error": "It was within 1.5 GPa of VASP's in 19 films. It depends on the quench, and isn't a prediction of a deposited film's stress.", "gpa": 3.2}, "thermal_conductivity": {"method": "Calculated by the harmonic theory of Allen and Feldman, in r²SCAN+rVV10 without spin, by our plane-wave PAW DFT code. That relaxed the cell's atoms again at its volume, to 0.003 eV/Å, and found its force constants by perturbation theory, at 500 eV and the k-point (¼, ¼, ¼). They were interpolated to 4×4×4 wavevectors. The long-ranged forces of the Born charges are left out in this cell, and the levels there are smeared by 0.05 eV. A mode's diffusivity sums its couplings to the others by the heat flux, and we gave that sum's delta function a Gaussian's standard deviation of 1.2 meV, which is four spacings of the lower half of the modes. The modes have Bose–Einstein statistics, and the structure is frozen at every temperature. Anharmonicity, the long free paths of sound waves, any electrons' heat and a film's interfaces are left out.", "known_error": "It failed its check, and can read far too low. For 17 films of silicon nitride, silicon and carbon at room temperature, it gave a median 0.7 of the measured value, and 0.4 to 1.0 for eight in ten. It told them apart no better than one constant does. Hydrogenated silicon came out at a third of the measured value, and a bulk diamond-like carbon at under a tenth. Three carbon films read 0.8 to 1.5 at room temperature, and 0.4 to 0.9 at 100 K.", "cautions": ["Some of these results are doubtful; see the notes after them."], "at_300_k_w_per_m_k": 0.565, "along_x_y_and_z_at_300_k_w_per_m_k": [0.629, 0.427, 0.64], "by_temperature_w_per_m_k": {"100 K": 0.343, "150 K": 0.444, "200 K": 0.504, "250 K": 0.541, "300 K": 0.565, "400 K": 0.593, "500 K": 0.607, "600 K": 0.615}, "notes_on_the_results": {"cautions": ["In this cell, halving or doubling the Gaussian changes the value at 100 K by 11%.", "Its response to a field was very uneven, or off by over 10% by the program's estimate, so it was run again without the field."]}}, "run_times": ["r²SCAN+rVV10 relaxation, perturbation theory with a field and Allen–Feldman sums in our DFT code (122 atoms): 2,331 s on 16 vCPUs (AMD EPYC).", "r²SCAN+rVV10 relaxation, perturbation theory and Allen–Feldman sums in our DFT code (122 atoms): 1,622 s on 16 vCPUs (AMD EPYC)."]}